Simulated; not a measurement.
{"formula": "Cu2Al2TeS3", "space_group": "C2", "property": "surface energy and band edges", "of": {"face": "(2 0 -1)", "terminations": ["Cu, with S at 0.42 Å beneath it as cut", "S, with Al at 0.51 Å beneath it as cut"]}, "method": {"name": "r²SCAN on a slab, with HSE06 for the band edges that are marked so", "program": "dft", "known_error": "In our tests on ten faces, ionisation energies were on average 0.4 eV off in HSE06 and 0.8 in r²SCAN, and up to 1.1 and 1.7 too low (MgO), and seven faces' affinities 0.3 and 0.4 eV off on average, and up to 0.9 and 1.2; the surface energy is untested."}, "notes": ["The cut breaks 6.0 Cu–S (2.33 to 2.34 Å), 3.0 Al–S (2.27 Å) and 3.0 Cu–Te (2.56 Å) bonds per nm², for the two new faces together.", "The slab's two sides differ, so its energy and stress are their means, and any pair of numbers is in the order of the terminations.", "The slab is bare and stoichiometric. A learned potential (PET-OMat) chose its cut and starting positions, from which r²SCAN relaxed it, with its middle held. A reconstruction may have been missed.", "The values leave out spin–orbit coupling.", "The remaining notes are on the crystal's structure and ground state.", "r²SCAN puts Cu's and Ag's filled d levels too high, so such a compound's gap is typically 0.6 to 1.1 eV too narrow, and can close."], "caution": "Some of these results are doubtful; see the notes after them.", "structure": {"cell": {"a": 12.073, "b": 5.477, "c": 5.485, "beta": 116.09}, "sites": [["Cu", "4c", 0.1373, 0, 0.8612], ["Al", "4c", 0.1321, 0.5441, 0.4006], ["Te", "2a", 0, 0.2658, 0], ["S", "2b", 0, 0.7727, 0.5], ["S", "4c", 0.25, 0.2785, 0.7402]], "relaxed_in": "r²SCAN", "starting_structure": "a calculated one from the Open Quantum Materials Database", "slab": {"atoms": 40, "thickness_A": 24.3, "surface_cell": {"a": 5.48, "b": 6.7, "gamma": 65.9}}}, "values": {"mean_surface_energy_J_per_m2": 0.48, "ionisation_energy_eV": [5.3, 5.55], "electron_affinity_eV": [3.69, 3.93], "ionisation_energy_hse06_eV": [5.95, 6.17], "electron_affinity_hse06_eV": [3.57, 3.79], "mean_tensile_surface_stress_averaged_over_directions_N_per_m": -0.3, "outer_atoms_move_out_from_slab_middle_A": [{"Cu": -0.8}, {"S": -0.16}]}, "ground_state": {"method": "r²SCAN", "program": "dft", "energy_above_hull_meV_per_atom": 46, "magnetic_order": "none"}, "notes_on_the_results": {"notes": ["Relaxing moves Cu atoms by up to 1.0 Å, so the values are of a face that has rearranged, and may no longer end as it was cut."]}, "run_times": {"this_property": ["The learned potential PET-OMat, first guess at the structure, which DFT may not use (8 atoms): 10 s on 4 vCPUs (AMD EPYC).", "The learned potential PET-OMat, screening and relaxations of candidate slabs, 4 runs (at most 128 atoms): from 49 s (1 face) to 4.3 min (15 faces) on 16 vCPUs, summing to 6.9 min.", "r²SCAN single point, 11 runs: from 12 s (8 atoms, 80 k-points) to 96 s (40 atoms, 16 k-points, cell with vacuum) on 4 vCPUs, summing to 7.2 min.", "r²SCAN single point, 6 runs (cell with vacuum): from 15 s (24 atoms, 12 k-points) to 44 s (40 atoms, 16 k-points) on 16 vCPUs (Intel Xeon), summing to 2.3 min.", "r²SCAN single point, 4 runs: from 8 s (8 atoms, 84 k-points) to 90 s (24 atoms, 16 k-points, cell with vacuum) on 4 vCPUs, summing to 2.0 min.", "r²SCAN relaxation in a fixed cell (24 atoms, 9 k-points, cell with vacuum, 4 steps): 17 s on 16 vCPUs (AMD EPYC).", "r²SCAN relaxation in a fixed cell (40 atoms, 9 k-points, cell with vacuum, 6 steps): 82 s on 4 vCPUs (AMD EPYC).", "r²SCAN relaxation in a fixed cell, 6 runs (9 k-points, cell with vacuum): from 14 s (24 atoms, 5 steps) to 45 s (40 atoms, 6 steps) on 16 vCPUs (Intel Xeon), summing to 2.6 min.", "r²SCAN single point with band energies, 3 runs: from 4 s (8 atoms, 50 k-points, bands at 1 k-point) to 1.7 min (40 atoms, 16 k-points, bands at 29 k-points, cell with vacuum) on 4 vCPUs, summing to 1.9 min.", "r²SCAN single point with band energies, 3 runs (40 atoms, 12 k-points, cell with vacuum): from 44 s to 55 s (both of those: bands at 20 k-points) on 16 vCPUs (Intel Xeon), summing to 2.5 min.", "HSE06 single point with band energies (8 atoms, 60 k-points, bands at 4 k-points): 18 s on 16 vCPUs (Intel Xeon).", "HSE06 single point, 4 runs (24 atoms, cell with vacuum): from 38 s (4 k-points) to 51 s (6 k-points) on 16 vCPUs (Intel Xeon), summing to 2.9 min.", "Together these used 5.6 vCPU-hours.", "These runs were for 5 cuts of its faces together."]}}